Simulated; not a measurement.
{"formula": "Ba6Au2AsI3", "space_group": "C2/m", "property": "Mössbauer parameters", "of": {"nucleus": "197Au"}, "method": {"name": "r²SCAN+rVV10", "program": "dft", "known_error": "Those of linear gold(I) were 11 to 38% too small, and those of square-planar gold(III) up to 1.9 mm/s off, most of all where the measured one is near zero. These runs use the DFT code's usual PAW data, as the ground state did."}, "notes": ["The hyperfine field rests on the calculated magnetic order, leaves out its orbital and dipolar parts, which can be as large, and isn't given as a value. It has hardly been tested at this nucleus, and may be several times off.", "Spin–orbit coupling is left out, which can move the gradients at and beside Au and I. In our tests it moved some heavy elements' by next to nothing, and Bi's in Bi₂Se₃ by over half.", "The gradients are those of the magnetic state, whose order, uneven filling of the orbitals or slight distortion can give a site a gradient or an asymmetry that the structure's symmetry forbids.", "The line was fitted to shifts from −1.47 to +2.45 mm/s, so one outside that range may be further off.", "The remaining notes are on the crystal's structure and ground state.", "With spin–orbit coupling a gap in r²SCAN+rVV10 is usually too narrow, so it needn't be nearer the real one than the gap without.", "r²SCAN+rVV10 can choose the wrong magnetic order, or give one to a crystal that really has none."], "caution": "The crystal's structure or ground state is in some doubt; see the notes after the results.", "structure": {"cell": {"a": 8.156, "b": 14.363, "c": 8.824, "beta": 107.19}, "sites": [["Ba", "4i", 0.2528, 0, 0.7837], ["Ba", "8j", 0.2401, 0.163, 0.2069], ["Au", "4g", 0, 0.3345, 0], ["As", "2a", 0, 0, 0], ["I", "2d", 0, 0.5, 0.5], ["I", "4h", 0, 0.1678, 0.5]], "relaxed_in": "r²SCAN+rVV10", "starting_structure": "a calculated one from the Alexandria database"}, "values": {"sites": {"Au": {"isomer_shift_mm_per_s": null, "quadrupole_splitting_mm_per_s": 3.01, "Vzz_1e21_V_per_m2": 28.2, "asymmetry": 0.18, "Vzz_axis": "towards a neighbouring Ba", "contact_hyperfine_field_T": null}}}, "ground_state": {"method": "r²SCAN+rVV10", "program": "dft", "energy_above_hull_meV_per_atom": 43, "magnetic_order": "antiferromagnetic"}, "notes_on_the_results": {"notes": ["The parameters are for atoms at rest. Velocities are for the γ ray of 77.3 keV. The splitting has the sign of eQVzz, for the ground level's tabulated quadrupole moment Q of +547 mb (Stone, IAEA, INDC(NDS)-0833, 2021).", "At Au the isomer shift comes out as +8.20 mm/s.", "At Au the calculation gives a contact hyperfine field of size 111.2 T.", "The isomer shift is against a source in Pt, from the density at the nucleus by a straight line that is fitted to the measured shifts of 12 sites. It misses those by nearly a fifth of their range, so the shift isn't given as a value.", "The remaining notes are on the crystal's structure and ground state.", "In r²SCAN+rVV10, a gap as narrow as this crystal's is often half the real one, or less."]}, "run_times": {"this_property": ["r²SCAN+rVV10 single point with electric field gradients (24 atoms, 96 k-points, spin-polarised): 87 s on 16 vCPUs (Intel Xeon)."]}}